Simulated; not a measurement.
{"formula": "ZrMnGe", "space_group": "P4/nmm", "property": "plasma frequency and Fermi velocity", "method": {"name": "r²SCAN", "program": "The DFT code and BoltzTraP2 26.3.1", "known_error": "In our tests on 28 metals, its plasma frequencies missed the measured ones by 13% in the median and were mostly too high, most of all in the magnets Fe and FeSn, at 1.7 and 2.6 times the measured."}, "notes": ["BoltzTraP2 interpolated the bands from 192 irreducible k-points. The sums over the Fermi surface are at 300 K, without spin–orbit coupling. The plasma frequency is Drude's, unscreened. All electrons are taken to have one mean free path λ, which isn't calculated. Correlations that make electrons heavier are left out.", "These are the figures of the magnetic order that is given, and can change much with that order.", "The remaining notes are on the crystal's structure and ground state.", "r²SCAN can give a metal moments that are too large, or that the real one lacks, and can choose the wrong order.", "r²SCAN's large moments on Mn made several metals' volumes over 5% too large in our tests."], "caution": "The crystal's structure or ground state is in some doubt; see the notes after the results.", "structure": {"origin_choice": 2, "cell": {"a": 3.862, "c": 7.022}, "sites": [["Zr", "2c", 0.25, 0.25, 0.3475], ["Mn", "2a", 0.75, 0.25, 0], ["Ge", "2c", 0.25, 0.25, 0.7472]], "relaxed_in": "r²SCAN", "starting_structure": "a calculated one from the Open Quantum Materials Database"}, "values": {"plasma_frequency_eV": 3.57, "rms_fermi_velocity_1e5_m_per_s": 4.46, "resistivity_times_mean_free_path_1e-16_ohm_m2": 18.6, "lowest_plasma_frequency_eV": 2.92, "highest_plasma_frequency_eV": 3.85, "resistivity_times_mean_free_path_along_best_axis_1e-16_ohm_m2": 16.1, "resistivity_times_mean_free_path_along_worst_axis_1e-16_ohm_m2": 26.8, "spin_polarisation_of_current_percent": 34}, "ground_state": {"method": "r²SCAN", "program": "dft", "energy_above_hull_meV_per_atom": 43, "magnetic_order": "ferromagnetic"}, "notes_on_the_results": {"notes": ["The plasma frequency is 3.85 eV in the ab plane and 2.92 along c, with a root mean square of 3.57.", "The resistivity times λ is 16.1 × 10⁻¹⁶ Ω m² in the ab plane and 26.8 along c, with a harmonic mean of 18.6.", "The mean plasma frequency is 2.92 eV for the majority spin and 2.05 eV for the minority spin, which add in squares. In these sums the two spins have 0.23 and 0.20 states per eV and atom, with root-mean-square velocities of 5.00 and 3.75 × 10⁵ m/s. With one relaxation time, the current's spin polarisation is 34%, in favour of the majority spin.", "The remaining notes are on the crystal's structure and ground state.", "The crystal lies 43 meV per atom above another structure of this formula, one built by analogy with a form of HfMnGe, in space group P-62m.", "Another structure of this formula, one from the Materials Project in space group Pnma, lies 38 meV per atom below the crystal."]}, "run_times": {"this_property": ["r²SCAN single point with band energies, 3 runs (6 atoms, 1,024 k-points, spin-polarised): from 10 s (bands at 84 k-points) to 21 s (bands at 320 k-points) on 16 vCPUs (AMD EPYC), summing to 44 s.", "BoltzTraP2, band interpolation and Boltzmann transport, 2 runs (6 atoms): 5 s (9 bands, 84 irreducible k-points) and 6 s (10 bands, 192 irreducible k-points) on 4 vCPUs (AMD EPYC).", "Together these used 12 vCPU-minutes."]}}